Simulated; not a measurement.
{"formula": "LiSr2TcH6", "space_group": "P-3m1", "property": "elastic stiffness", "method": {"name": "r²SCAN, from the stresses under strains of about 1% with the atoms relaxed, at 0 K", "program": "dft", "known_error": "In our tests of r²SCAN on semiconductors and insulators without moments, the bulk modulus was typically 6% from the measured one (167 crystals), and the shear modulus 4%, mostly too high (57)."}, "notes": ["The constants are the independent ones, in Voigt's notation, with x along a and y in the plane of a and b.", "The first three moduli are a polycrystal's, as Hill's means of Reuss's and Voigt's bounds, and they give the sound speeds and the Debye temperature. The hydrostatic bulk modulus is a single crystal's, in the limit of zero pressure. The minimum conductivity is Cahill's estimate of what vibrations alone would carry in the same solid fully disordered, at high temperature, and isn't the crystal's.", "An elastically stable crystal can still have unstable vibrations.", "The remaining notes are on the crystal's structure and ground state.", "The gap in r²SCAN is typically 20 to 30% too narrow, by our tests."], "caution": "Some of these results are doubtful; see the notes after them.", "values": {"bulk_modulus_GPa": 38.0, "shear_modulus_GPa": 22.8, "young_modulus_GPa": 57.1, "poisson_ratio": 0.25, "elastically_stable": true, "elastic_constants_GPa": {"C11": 109, "C12": 27.2, "C13": -0.1, "C33": 80.6, "C44": 8.4, "C14": 2.4}, "density_g_per_cm3": 3.95, "hydrostatic_bulk_modulus_GPa": 36.8, "bulk_modulus_bounds_GPa": [36.8, 39.2], "shear_modulus_bounds_GPa": [16.0, 29.6], "universal_anisotropy_index": 4.3, "bulk_over_shear_modulus": 1.66, "young_moduli_along_x_y_z_GPa": [101, 101, 80.6], "linear_compressibilities_along_x_y_z_per_TPa": [7.36, 7.36, 12.4], "longitudinal_sound_speed_km_per_s": 4.16, "transverse_sound_speed_km_per_s": 2.4, "mean_sound_speed_km_per_s": 2.67, "debye_temperature_K": 347, "minimum_lattice_thermal_conductivity_W_per_m_K": 0.95}, "structure": {"cell": {"a": 5.345, "c": 4.859}, "sites": [["Li", "1a", 0, 0, 0], ["Sr", "2d", "1/3", "2/3", 0.2805], ["Tc", "1b", 0, 0, 0.5], ["H", "6i", 0.1575, 0.8425, 0.7201]], "relaxed_in": "r²SCAN", "starting_structure": "a calculated one from the Alexandria database"}, "ground_state": {"method": "r²SCAN", "program": "dft", "energy_above_hull_meV_per_atom": 36, "magnetic_order": "none"}, "notes_on_the_results": {"notes": ["The crystal is so anisotropic that its polycrystal's shear modulus, and what follows from that, is only a rough guide.", "The remaining notes are on the crystal's structure and ground state.", "The crystal lies 36 meV per atom above another structure of this formula, one from our own calculations in space group Fm-3m."]}, "run_times": {"this_property": ["r²SCAN relaxation in a fixed cell for the elastic constants, 4 runs (10 atoms, 180 k-points, 3 steps): 6 to 9 s each on 16 vCPUs (Intel Xeon), summing to 31 s.", "r²SCAN relaxation in a fixed cell for the elastic constants (10 atoms, 180 k-points, 1 step): 7 s on 4 vCPUs (Intel Xeon).", "Together these used 8.7 vCPU-minutes."]}}